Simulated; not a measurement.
{"formula": "NdPO4", "space_group": "P6_222", "property": "electronic permittivity and Born charges", "method": {"name": "HSE06 perturbation theory, with the ions held, on the structure from r²SCAN", "program": "our DFT code", "known_error": "In our tests of HSE06 on 19 crystals without moments, the electronic permittivity was typically 2% from the measured one, and at worst 35% too low, but no tested crystal had 4f in the core."}, "notes": ["The indices and the reflectance, at normal incidence, hold well below the gap and above the vibrations, and the polarisability is by Clausius and Mossotti's relation. A single permittivity is a mean over directions, and the single index and the reflectance follow from the mean electronic permittivity. The principal indices are listed lowest first, and the birefringence is their spread.", "Tensors have x along a and y in the plane of a and b, and a Born tensor is that of the atom at its site's listed position, with a row for each direction of the field.", "The structure's stability wasn't tested in HSE06.", "The remaining notes are on the crystal's structure and ground state.", "A real form can lie above another if it is made at high pressure or temperature. DFT can also misrank two forms, as r²SCAN puts rutile above anatase, and hcp Co above bcc.", "Nd is calculated as trivalent, with its 4f electrons held in the core, so their moment and levels are left out. Its PAW file is pslibrary's, regenerated with an added f projector that was set by agreement with VASP.", "The gap in r²SCAN is usually too narrow, but the 4f levels that are left out, above all Pr's and Tb's, can really lie inside a wide gap, and make the real one narrower still."], "caution": "Some of these results are doubtful; see the notes after them.", "structure": {"cell": {"a": 7.13, "c": 6.357}, "sites": [["Nd", "3c", 0.5, 0, 0], ["P", "3d", 0.5, 0, 0.5], ["O", "12k", 0.137, 0.4464, 0.3152]], "relaxed_in": "r²SCAN", "starting_structure": "a calculated one from the Materials Project"}, "values": {"electronic_permittivity": 2.68, "refractive_index": 1.64, "principal_refractive_indices": [1.604, 1.604, 1.698], "birefringence": 0.094, "reflectance_below_the_gap": 0.058, "electronic_polarisability_Å3_per_formula_unit": 7.99, "electronic_permittivity_tensor": [[2.57, 0, 0], [0, 2.57, 0], [0, 0, 2.88]], "born_charges_e": [{"site": "Nd", "mean": 3.96, "tensor": [[2.98, 0, 0], [0, 4.74, 0], [0, 0, 4.17]]}, {"site": "P", "mean": 3.49, "tensor": [[2.69, 0, 0], [0, 3.64, 0], [0, 0, 4.14]]}, {"site": "O", "mean": -1.86, "tensor": [[-2.58, 0.06, -0.4], [-0.06, -0.93, 0.03], [-0.41, 0.08, -2.08]]}]}, "measured": ["Measured on NdPO4 (monazite, P21/c): refractive index 1.86 (at 589 nm, greatest principal value, natural mineral)."], "ground_state": {"method": "r²SCAN", "program": "our DFT code", "energy_above_hull_meV_per_atom": 35, "magnetic_order_without_4f_moments": "none"}, "notes_on_the_results": {"notes": ["The field's k-mesh was a little too coarse. So HSE06's response is corrected by two thirds of the change that r²SCAN shows from that mesh to a converged one, since HSE06's electronic permittivity changed by about that share in our tests. Uncorrected, the mean electronic permittivity is 2.67.", "The remaining notes are on the crystal's structure and ground state.", "The crystal lies 35 meV per atom above another structure of this formula, a measured one (COD 9001650) in space group P2_1/c."]}, "run_times": {"this_property": ["Our DFT code, HSE06 single point (18 atoms, 12 k-points): 20 s on 16 vCPUs (AMD EPYC).", "Our DFT code, HSE06 DFPT permittivity and Born charges with their ground state (18 atoms, 12 k-points): 2.7 min on 16 vCPUs (AMD EPYC).", "Our DFT code, r²SCAN DFPT permittivity and Born charges with their ground state (18 atoms, 12 k-points): 1.8 min on 4 vCPUs (Intel Xeon).", "Our DFT code, r²SCAN DFPT permittivity and Born charges with their ground state (18 atoms, 4×4×4 k-mesh): 81 s on 16 vCPUs (AMD EPYC).", "Together these used 77 vCPU-minutes."]}}